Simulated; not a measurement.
{"what": "The passage of one Li atom through monolayer GaS with no defect.", "series": ["Metals through monolayer GaS with no defect (the metal changes)", "Li through openings in monolayer GaS (the opening changes)", "Li through sheets with no defect (the sheet changes)"], "method": "Plane-wave PAW DFT in our DFT code, with a smooth cutoff about 360 eV, Gaussian smearing of 0.01 eV, a dipole correction and a search for lower electronic states at each minimum and top. Structures, and every value that names no other method, are from r²SCAN+rVV10 on Γ alone, at its own lattice constant. The values of HSE06+rVV10, rev-vdW-DF2, RPBE are single points at those structures, and not their own minima or saddles. HSE06's rVV10 has our DFT code's own fitted damping. RPBE has no dispersion. Each value under energies includes the change that r²SCAN+rVV10 gave on a Γ-centred 3×3 k-mesh. The periodic cell is neutral, with one guest, and the sheet free-standing, with no substrate, metal film or field. Energies are static, with no zero-point or thermal terms, and with collinear spin and no spin–orbit coupling.", "search": "The learned potential PET-MAD-S 1.6 proposed the structures: it dropped the atom on up to ten spots of each face (or of one, where they're alike) and put it at 16 random places in the sheet, all within 2.7 Å of the cell's middle, and relaxed 3 ways through, of which 1 had its minima relaxed in DFT. The minima and tops given here were then relaxed in r²SCAN+rVV10, with every atom free and the cell fixed, the tops by a climbing elastic band. The atom was also dropped on any of the usual sites that those lacked in r²SCAN+rVV10 itself. The path is the lowest over all those hops, which may be joined through copies by symmetry. Hops that looked far lower than the highest weren't climbed. No path was tried on which the atom stays behind in place of one of the sheet's, so a lower route may exist. The landings and the path were chosen on the coarser k-mesh. In choosing the deepest minimum, one more within 0.15 eV of the lowest was also compared on the finer one.", "lab_check": "The barriers are unchecked, as we found no measured one for a metal's passage through a known opening. Against related measurements, mostly on supported sheets or bulk crystals, r²SCAN+rVV10 missed two of our marks. Taking a top under the free atom's energy plus 0.3 eV as passable, it gave 4 of 5 reported outcomes (3 of them inferred with DFT's help), but not the only one that was blocked, Au at bilayer silica. For K on graphene it gave a binding 46% (0.46 eV) stronger, and a height just over 7% lower, than those on graphite, against marks of 25% and 7%. It met our marks on 6 bond lengths in graphene's holes (1.2% off on average; 4 are EXAFS fits of N-doped carbon powders) and on adatoms' sites and magnetism (5 of 6 right, but not Co's site).", "known_errors": "The search can miss a lower path or minimum. A second one, with other random starts and twice the effort, moved 5 of 58 random cases' barriers by over 0.1 eV: one down by 0.4 eV (53%), and four up by 8 to 14%. Another learned potential led DFT to a barrier over 0.1 eV lower in 2 of 27 (by 4 to 5%), and to such a deeper minimum in 1 of 28 (by 7% of its binding). Cells about twice as large moved 10 barriers by 0.05 eV on average (1.5% of their mean, but 45% of the smallest), and their binding energies by up to 7%, though the cases that depend most on the k-mesh weren't among them. In 4 cases VASP, on the same structures, differed by up to 0.02 eV in the barrier (at most 8%) and up to 0.13 eV in the binding energy (29% of that one).", "definitions": "A minimum counts if the guest has pulled none of the sheet's atoms from its place, or else only where no other was found. A landing is the lowest such one that an atom dropped from that side relaxed into, which can lie within the sheet, or at which the proposed paths stopped at over 2.8 Å from the middle on that side, if the way from there has the same top. A barrier is the path's top over that landing, so it leaves out the energy to get away again afterwards. The binding energy is the free atom's and the empty sheet's, less that of the deepest minimum that counts, which needn't lie on the path. A height is over the sheet's middle plane, as that lies about the atom. The solid metal is bcc Li. An atom is out of its place if it has lost over half of its bonds or, except at a landing, if the guest has taken its site. Such exchanges weren't searched for, and can lie much deeper.", "empty_sheet": {"cell": "Ga32S32", "unstrained_lattice_constant_A": 3.577, "faces_are_alike": true, "widest_straight_channel_radius_to_the_nuclei_A": 2.06, "cell_moment_muB": {"r²SCAN+rVV10": 0.0, "HSE06+rVV10": 0.0, "rev-vdW-DF2": 0.0, "RPBE": 0.0}, "highest_filled_and_lowest_empty_level_from_the_upper_vacuum_eV": {"r²SCAN+rVV10": [-6.58, -3.68], "HSE06+rVV10": [-6.94, -3.62]}}, "free_atom_moment_muB": {"r²SCAN+rVV10": 1.0, "HSE06+rVV10": 1.0, "rev-vdW-DF2": 1.0, "RPBE": 1.0}, "energies": {"barrier_from_above_eV": {"r²SCAN+rVV10": 1.16, "HSE06+rVV10": 1.15, "rev-vdW-DF2": 1.23, "RPBE": 1.17}, "binding_energy_eV": {"r²SCAN+rVV10": 1.19, "HSE06+rVV10": 1.18, "rev-vdW-DF2": 1.21, "RPBE": 0.95}, "top_over_the_free_atom_eV": {"r²SCAN+rVV10": -0.03, "HSE06+rVV10": -0.03, "rev-vdW-DF2": 0.01, "RPBE": 0.23}, "deepest_minimum_over_the_solid_metal_eV": {"r²SCAN+rVV10": 0.43}, "top_over_the_solid_metal_eV": {"r²SCAN+rVV10": 1.58}}, "agreement": {"barrier_from_above": "The 4 functionals span 0.08 eV (7% of r²SCAN+rVV10's value), and agree on the sign.", "binding_energy": "The 4 functionals span 0.26 eV (22% of r²SCAN+rVV10's value), and agree on the sign.", "top_over_the_free_atom": "The 4 functionals span 0.26 eV, and differ in sign."}, "rates": {"about": "log₁₀ of the passages a second of an atom at the upper landing, by Arrhenius's law with an assumed, and not calculated, attempt frequency of 10¹³ per second. It leaves out getting away on the far side, and the atom's leaving by easier ways.", "at_100_C": {"r²SCAN+rVV10": -2.7, "HSE06+rVV10": -2.5, "rev-vdW-DF2": -3.6, "RPBE": -2.8, "spread_in_decades": 1.1}, "at_400_C": {"r²SCAN+rVV10": 4.3, "HSE06+rVV10": 4.4, "rev-vdW-DF2": 3.8, "RPBE": 4.2, "spread_in_decades": 0.6}}, "landing_from_above": {"height_A": 3.66, "nearest_neighbours_A": {"S": [2.44, 2.46, 2.46]}, "guest_hirshfeld_moment_muB": 0.01, "guest_bader_charge_e": 0.92, "largest_move_of_a_sheet_atom_A": 0.1, "cell_moment_muB": {"r²SCAN+rVV10": 1.0, "HSE06+rVV10": 1.0, "rev-vdW-DF2": 1.0, "RPBE": 1.0}, "about_the_moments": "On the finer k-mesh r²SCAN+rVV10 gives the cell 0.72 μB, so these moments, and the splitting of any levels, come partly from the coarser one.", "highest_filled_and_lowest_empty_level_from_the_upper_vacuum_eV": {"r²SCAN+rVV10": [-3.26, -3.14], "HSE06+rVV10": [-3.37, -3.1]}}, "top_of_the_path": {"height_A": 0.49, "nearest_neighbours_A": {"S": [2.3], "Ga": [2.45, 2.48, 2.56]}, "guest_hirshfeld_moment_muB": 0.03, "guest_bader_charge_e": 0.87, "sheet_bonds_opened": ["Ga–S from 2.33 to 3.40 Å"], "largest_move_of_a_sheet_atom_A": 1.04, "cell_moment_muB": {"r²SCAN+rVV10": 1.0, "HSE06+rVV10": 1.0, "rev-vdW-DF2": 1.0, "RPBE": 1.0}, "highest_filled_and_lowest_empty_level_from_the_upper_vacuum_eV": {"r²SCAN+rVV10": [-5.08, -4.3], "HSE06+rVV10": [-5.24, -4.2]}, "energy_of_bending_the_sheet_alone_eV": 1.87}, "path": {"about": "From above to below, in r²SCAN+rVV10, without the finer mesh. Energies count from the landing from above, and the images' include the smearing's entropy.", "steps": [{"minimum_eV": 0.0, "height_A": 3.66, "nearest_neighbours_A": {"S": [2.44, 2.46, 2.46]}}, {"hop": "climbed", "top_eV": 1.2, "images_height_A": [3.66, 3.64, 3.13, 2.44, 1.67, 1.05, 0.49, 0.18, 0.08], "images_eV": [0.0, 0.07, 0.36, 0.86, 1.18, 1.18, 1.2, 1.04, 0.89], "images_cell_moment_muB": [1.0, 1.0, 1.0, 1.0, 1.0, 1.0, 1.0, 1.0, 1.0]}, {"minimum_eV": 0.89, "height_A": 0.08, "nearest_neighbours_A": {"S": [2.25, 2.36], "Ga": [2.48, 2.58, 2.58, 2.63, 2.63, 2.65]}}, {"hop": "climbed", "top_eV": 1.2, "images_height_A": [0.08, -0.04, -0.16, -0.49, -1.07, -1.99, -2.85, -3.58, -3.66], "images_eV": [0.89, 0.9, 1.0, 1.2, 1.19, 1.1, 0.56, 0.1, 0.0], "images_cell_moment_muB": [1.0, 1.0, 1.0, 1.0, 1.0, 1.0, 1.0, 1.0, 1.0]}, {"minimum_eV": 0.0, "height_A": -3.66, "nearest_neighbours_A": {"S": [2.44, 2.46, 2.46]}}]}, "structures": {"about": "Cartesian positions in Å, from r²SCAN+rVV10, of the guest and of 24 of the sheet's atoms about its way.", "cell": [[14.308, 0.0, 0.0], [-7.154, 12.391, 0.0], [0.0, 0.0, 19.0]], "empty": ["Ga 0.00 2.07 1.22", "Ga 0.00 2.07 -1.22", "S 1.79 1.03 2.29", "S 1.79 1.03 -2.29", "S 0.00 4.13 2.29", "S 0.00 4.13 -2.29", "Ga 1.79 -1.03 1.22", "Ga 1.79 -1.03 -1.22", "S 3.58 -2.07 2.29", "S 3.58 -2.07 -2.29", "Ga 3.58 2.07 1.22", "Ga 3.58 2.07 -1.22", "S -3.58 -2.07 2.29", "S -3.58 -2.07 -2.29", "Ga -3.58 2.07 1.22", "Ga -3.58 2.07 -1.22", "S -1.79 1.03 2.29", "S -1.79 1.03 -2.29", "Ga 0.00 -4.13 1.22", "Ga 0.00 -4.13 -1.22", "Ga -1.79 -1.03 1.22", "Ga -1.79 -1.03 -1.22", "S 0.00 -2.07 2.29", "S 0.00 -2.06 -2.29"], "landing_from_above": ["Li 0.01 0.00 3.62", "Ga -0.01 2.12 1.14", "Ga 0.00 2.08 -1.28", "S 1.76 1.02 2.25", "S 1.80 1.04 -2.32", "S 0.00 4.12 2.30", "S 0.00 4.15 -2.31", "Ga 1.83 -1.07 1.14", "Ga 1.80 -1.04 -1.28", "S 3.57 -2.06 2.30", "S 3.60 -2.08 -2.31", "Ga 3.67 2.11 1.20", "Ga 3.60 2.08 -1.22", "S -3.57 -2.06 2.30", "S -3.59 -2.07 -2.31", "Ga -3.62 2.10 1.22", "Ga -3.56 2.07 -1.22", "S -1.77 1.02 2.25", "S -1.80 1.04 -2.32", "Ga 0.01 -4.18 1.22", "Ga 0.01 -4.12 -1.22", "Ga -1.83 -1.06 1.15", "Ga -1.80 -1.04 -1.29", "S -0.01 -2.04 2.25", "S 0.00 -2.07 -2.32"], "top_of_the_path": ["Li 0.68 0.11 0.46", "Ga -0.01 2.28 1.37", "Ga -0.08 2.18 -1.14", "S 1.73 1.10 2.25", "S 1.74 1.06 -2.15", "S -0.02 4.29 2.39", "S 0.00 4.17 -2.28", "Ga 1.93 -1.99 0.85", "Ga 1.86 -1.16 -1.43", "S 3.64 -2.11 2.35", "S 3.67 -2.12 -2.42", "Ga 3.52 2.09 1.27", "Ga 3.59 2.10 -1.15", "S -3.56 -2.03 2.28", "S -3.57 -2.05 -2.29", "Ga -3.59 2.08 1.23", "Ga -3.60 2.08 -1.21", "S -1.80 1.06 2.29", "S -1.79 1.08 -2.28", "Ga 0.00 -4.16 1.20", "Ga 0.00 -4.14 -1.23", "Ga -1.80 -1.01 1.20", "Ga -1.78 -1.01 -1.26", "S 0.02 -2.04 2.22", "S -0.04 -2.10 -2.38"]}, "run_times": ["relaxation with r²SCAN+rVV10 in our DFT code (4 atoms): 8 s on 8 vCPUs (AMD EPYC).", "starting structures, relaxed by the learned potential PET-MAD-S 1.6 (64 atoms): 28 s on 4 vCPUs (AMD EPYC).", "r²SCAN+rVV10 relaxations in our DFT code, with searches for lower electronic states, 8 runs (64 to 65 atoms): 24 to 249 s each on 16 vCPUs (AMD EPYC, Intel Xeon).", "a search for resting places and paths, by the learned potential PET-MAD-S 1.6 (65 atoms): 320 s on 8 vCPUs (Intel Xeon).", "r²SCAN+rVV10 climbing elastic band in our DFT code, with a search for lower electronic states at its top, 2 runs (65 atoms): 440 to 563 s each on 16 vCPUs (AMD EPYC).", "single points in our DFT code, with searches for lower electronic states, by r²SCAN+rVV10, rev-vdW-DF2, RPBE, 5 runs (1 to 65 atoms): 30 to 358 s each on 16 vCPUs (AMD EPYC, AMD EPYC 9755).", "HSE06+rVV10 single point in our DFT code, started from r²SCAN+rVV10's, with searches for lower electronic states, 4 runs (1 to 65 atoms): 14 to 24 s each on one H200.", "single points in our DFT code, with searches for lower electronic states, by r²SCAN+rVV10 (64 atoms): 21 s on 16 vCPUs (AMD EPYC).", "r²SCAN+rVV10 relaxation of the solid metal in our DFT code (1 atoms): 14 s on 8 vCPUs (AMD EPYC)."]}